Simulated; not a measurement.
{"material": "amorphous Sc₂O₃ on Ga₂AsP", "family": "amorphous insulators on silicon, germanium and other cubic channels", "design": {"channel": "Ga2AsP", "host": "Sc", "guest": null, "share": 0.3, "nitrogen": 0}, "what": "one periodic stack of amorphous Sc₂O₃ and Ga₂AsP(001), with two interfaces", "formula": "Ga48Sc52As20O90P20", "method": "A stack is periodic, with two abrupt interfaces on Ga₂AsP(001), and has no native oxide, interlayer, hydrogen or fixed charge. Both of the channel's faces end in Ga. The insulator has just enough extra anions to take the electrons of the faces' cut bonds. The channel is an unstrained, ordered cell of eight atoms, and not a random alloy. The insulator was melted and quenched between the faces by the learned potential PET-MAD, with every mass set to 25 u, under restraints that keep the channel whole, its back bonds free of anions, the anions apart and the film unpolarised. Then r²SCAN relaxed it for up to about eight steps at one k-point, with the channel's inner planes held, and lined up the two sides by the potentials at their atoms. The insulator's edges are medians over 6 cells of the glass alone, which PET-MAD quenched and r²SCAN relaxed. They are from PBE0 with 1/ε∞ of exact exchange, in one snapshot of PET-MAD's zero-point and 300 K vibrations. The channel's edges are HSE06's at r²SCAN's lattice, with the valence edge raised as spin–orbit coupling raises r²SCAN's. The code is our DFT code, but for the channel's lattice and spin–orbit shift and the glass's ε∞, which are VASP's.", "check_against_measurements": {"summary": "This method failed its check, against internal photoemission from one group on 12 channels and photoemission from seven groups on silicon. Between channels, a change in the insulator's conduction edge over the channel's valence edge was 0.68 eV off (root mean square), where 0.5 was allowed and predicting no change gives 0.70. A change of insulator was 0.69 eV off for electrons, against 0.64, and 0.87 for holes, against 0.92. Without silica, both were about twice as far off as predicting no change. Against internal photoemission, the conduction edges of insulators other than silica lay 0.5 eV too low on silicon, on average, and 0.5 eV too high on germanium. Barriers for holes were 0.7 eV too high on average, and Al₂O₃'s and HfO₂'s on silicon 0.9 to 2.3 eV too high. Nine of the alloy channels weren't compared, SiGe among them. The channel's gap, which the barrier for electrons subtracts, is unchecked, as are the density, the permittivity and the bonds.", "properties": {}}, "caveats": ["The potential feels no long-range field, and it sets where the ions near the interface end up, and so the interface's dipole. Melting eight pairs again in r²SCAN moved their mean barriers by up to 0.7 eV, and the standard errors leave that out.", "A stack has a gap if r²SCAN gives it over 0.3 eV at its one k-point. The others are averaged in, and the mean is unsound if they are the majority.", "By our own rule, a cell is partly crystallised if its cations' strongest Bragg peak is over half a perfect crystal's. Glassy ones have 0.15 to 0.4 of it, and some lie between.", "The hybrid's gaps of these glasses can miss those of real films by about 2 eV either way. Silica's is 9.9 eV against a measured 8.9 (Afanas'ev and Stesmans, 2000)."], "this_stack": {"electron_barrier_ev": 1.687, "hole_barrier_ev": 2.275, "r2scan_gap_at_one_k_point_ev": 1.752}, "mean_of_all_stacks": {"electron_barrier_ev": 1.44, "hole_barrier_ev": 2.522, "percent_with_a_gap": 100.0}, "partly_crystallised": false, "strongest_bragg_peak_of_the_cations": 0.329, "mean_atom_of_the_channel_faces": {"bonds_to_insulator_anions": 1.938, "bonds_to_insulator_cations": 0.188, "bonds_along_the_face": 0.0, "share_with_under_four_bonds": 0.125}, "largest_force_left_ev_angstrom": 0.107, "quench_ps": 13.8, "structure_from_learned_potential": {"lattice_angstrom": [[11.115, 0.0, 0.0], [0.0, 11.115, 0.0], [0.0, 0.0, 31.985]], "sites_fractional": [["Ga", 0.0297, 0.0039, 0.4488], ["Ga", 0.2429, 0.2209, 0.4356], ["Ga", 0.0136, 0.4919, 0.4329], ["Ga", 0.2038, 0.7282, 0.4422], ["Ga", 0.522, 0.0192, 0.4308], ["Ga", 0.7234, 0.2537, 0.4352], ["Ga", 0.5264, 0.5278, 0.4177], ["Ga", 0.7279, 0.7569, 0.4441], ["P", 0.1303, 0.3618, 0.3916], ["As", 0.3759, 0.1202, 0.3879], ["P", 0.1137, 0.8689, 0.3947], ["As", 0.3592, 0.6364, 0.3938], ["P", 0.6231, 0.3716, 0.3853], ["As", 0.8818, 0.1261, 0.4011], ["P", 0.6282, 0.8741, 0.3913], ["As", 0.8715, 0.6258, 0.3958], ["Ga", 0.001, 0.2447, 0.3497], ["Ga", 0.2407, 0.9922, 0.3487], ["Ga", 0.9984, 0.7448, 0.3489], ["Ga", 0.244, 0.4965, 0.3485], ["Ga", 0.4991, 0.2459, 0.3447], ["Ga", 0.754, 0.0032, 0.3508], ["Ga", 0.5032, 0.7535, 0.348], ["Ga", 0.7533, 0.5052, 0.3472], ["P", 0.125, 0.125, 0.3041], ["As", 0.375, 0.375, 0.3041], ["P", 0.125, 0.625, 0.3041], ["As", 0.375, 0.875, 0.3041], ["P", 0.625, 0.125, 0.3041], ["As", 0.875, 0.375, 0.3041], ["P", 0.625, 0.625, 0.3041], ["As", 0.875, 0.875, 0.3041], ["Ga", 0.0044, 0.0, 0.2606], ["Ga", 0.2456, 0.25, 0.2606], ["Ga", 0.0044, 0.5, 0.2606], ["Ga", 0.2456, 0.75, 0.2606], ["Ga", 0.5044, 0.0, 0.2606], ["Ga", 0.7456, 0.25, 0.2606], ["Ga", 0.5044, 0.5, 0.2606], ["Ga", 0.7456, 0.75, 0.2606], ["P", 0.125, 0.375, 0.2172], ["As", 0.375, 0.125, 0.2172], ["P", 0.125, 0.875, 0.2172], ["As", 0.375, 0.625, 0.2172], ["P", 0.625, 0.375, 0.2172], ["As", 0.875, 0.125, 0.2172], ["P", 0.625, 0.875, 0.2172], ["As", 0.875, 0.625, 0.2172], ["Ga", 0.0044, 0.25, 0.1738], ["Ga", 0.2456, 0.0, 0.1738], ["Ga", 0.0044, 0.75, 0.1738], ["Ga", 0.2456, 0.5, 0.1738], ["Ga", 0.5044, 0.25, 0.1738], ["Ga", 0.7456, 0.0, 0.1738], ["Ga", 0.5044, 0.75, 0.1738], ["Ga", 0.7456, 0.5, 0.1738], ["P", 0.125, 0.125, 0.1303], ["As", 0.375, 0.375, 0.1303], ["P", 0.125, 0.625, 0.1303], ["As", 0.375, 0.875, 0.1303], ["P", 0.625, 0.125, 0.1303], ["As", 0.875, 0.375, 0.1303], ["P", 0.625, 0.625, 0.1303], ["As", 0.875, 0.875, 0.1303], ["Ga", 0.0076, 0.0003, 0.0862], ["Ga", 0.2417, 0.2529, 0.0892], ["Ga", 0.0001, 0.5052, 0.0841], ["Ga", 0.2424, 0.7545, 0.0856], ["Ga", 0.5104, 0.9955, 0.0878], ["Ga", 0.7513, 0.2477, 0.0867], ["Ga", 0.5044, 0.5062, 0.0874], ["Ga", 0.7509, 0.744, 0.0837], ["P", 0.1251, 0.3732, 0.0433], ["As", 0.3799, 0.129, 0.0489], ["P", 0.1348, 0.8887, 0.0404], ["As", 0.3737, 0.6285, 0.0429], ["P", 0.6433, 0.39, 0.0443], ["As", 0.8761, 0.1215, 0.0423], ["P", 0.6235, 0.8716, 0.0418], ["As", 0.8802, 0.6262, 0.0337], ["Ga", 0.0251, 0.2308, 0.0009], ["Ga", 0.2566, 0.0294, 0.9975], ["Ga", 0.9918, 0.7907, 0.9955], ["Ga", 0.271, 0.4743, 0.0036], ["Ga", 0.4833, 0.292, 0.0185], ["Ga", 0.7598, 0.9768, 0.9993], ["Ga", 0.5098, 0.7414, 0.998], ["Ga", 0.7303, 0.5133, 0.9876], ["Sc", 0.6555, 0.1355, 0.685], ["Sc", 0.1547, 0.5949, 0.6692], ["O", 0.7695, 0.5384, 0.7272], ["O", 0.4591, 0.7801, 0.9453], ["Sc", 0.4647, 0.7487, 0.5698], ["O", 0.0399, 0.2992, 0.8721], ["Sc", 0.1542, 0.6261, 0.9123], ["O", 0.1269, 0.4349, 0.6309], ["O", 0.6432, 0.3183, 0.6896], ["Sc", 0.4934, 0.0366, 0.5998], ["O", 0.3807, 0.0063, 0.9603], ["Sc", 0.8677, 0.3155, 0.5237], ["O", 0.0179, 0.3538, 0.5607], ["O", 0.5778, 0.7231, 0.6194], ["O", 0.2061, 0.8122, 0.4923], ["O", 0.6214, 0.6141, 0.4525], ["Sc", 0.6402, 0.0555, 0.5146], ["O", 0.8219, 0.7728, 0.6622], ["O", 0.7239, 0.7125, 0.8795], ["Sc", 0.6431, 0.7922, 0.8291], ["O", 0.0582, 0.3602, 0.7927], ["Sc", 0.6538, 0.3703, 0.8753], ["O", 0.6179, 0.6292, 0.9746], ["O", 0.7937, 0.4626, 0.554], ["O", 0.7422, 0.3614, 0.4791], ["Sc", 0.1559, 0.2719, 0.5935], ["Sc", 0.9159, 0.2816, 0.8213], ["Sc", 0.4123, 0.6123, 0.8358], ["O", 0.0172, 0.6487, 0.6334], ["Sc", 0.7005, 0.1391, 0.7977], ["O", 0.8219, 0.4554, 0.8509], ["O", 0.8714, 0.0838, 0.8112], ["Sc", 0.4554, 0.3004, 0.7688], ["Sc", 0.8769, 0.6103, 0.6832], ["O", 0.3645, 0.2698, 0.7127], ["Sc", 0.3648, 0.8909, 0.9024], ["O", 0.5014, 0.715, 0.7178], ["Sc", 0.5789, 0.6692, 0.9119], ["O", 0.6188, 0.6435, 0.5427], ["O", 0.8729, 0.8163, 0.5675], ["O", 0.7509, 0.4406, 0.9368], ["Sc", 0.04, 0.5082, 0.7562], ["O", 0.0908, 0.8703, 0.5768], ["O", 0.9881, 0.3988, 0.4812], ["O", 0.6181, 0.9625, 0.8053], ["O", 0.6243, 0.1346, 0.4567], ["O", 0.5048, 0.1649, 0.6483], ["Sc", 0.3394, 0.4797, 0.6042], ["O", 0.8384, 0.1713, 0.6868], ["O", 0.2994, 0.668, 0.7885], ["Sc", 0.2066, 0.3475, 0.685], ["Sc", 0.1484, 0.7418, 0.8178], ["Sc", 0.8112, 0.3479, 0.7151], ["O", 0.0445, 0.5991, 0.5479], ["Sc", 0.4331, 0.8394, 0.6797], ["Sc", 0.4209, 0.197, 0.8529], ["O", 0.5739, 0.6393, 0.8048], ["O", 0.1459, 0.1737, 0.6784], ["Sc", 0.1216, 0.4683, 0.5173], ["Sc", 0.9238, 0.9097, 0.8062], ["O", 0.259, 0.1218, 0.5519], ["Sc", 0.2935, 0.9713, 0.5039], ["O", 0.9688, 0.4356, 0.703], ["Sc", 0.2147, 0.9863, 0.5936], ["O", 0.3909, 0.1283, 0.7963], ["O", 0.1962, 0.4943, 0.7264], ["O", 0.2379, 0.5117, 0.9499], ["O", 0.5817, 0.2665, 0.8249], ["Sc", 0.1287, 0.8307, 0.7179], ["O", 0.2746, 0.2716, 0.8881], ["O", 0.0857, 0.871, 0.7769], ["O", 0.9841, 0.9424, 0.5006], ["O", 0.6912, 0.0697, 0.9558], ["O", 0.8621, 0.988, 0.6211], ["O", 0.0314, 0.6113, 0.8095], ["Sc", 0.072, 0.8927, 0.9033], ["O", 0.0891, 0.7658, 0.9495], ["O", 0.8786, 0.8929, 0.9737], ["O", 0.1733, 0.0848, 0.4625], ["O", 0.2111, 0.006, 0.8976], ["O", 0.3922, 0.3701, 0.9808], ["O", 0.3515, 0.3565, 0.8141], ["O", 0.7962, 0.287, 0.7735], ["Sc", 0.4819, 0.3453, 0.6645], ["O", 0.0573, 0.1115, 0.5986], ["Sc", 0.5184, 0.1026, 0.9356], ["O", 0.4756, 0.763, 0.8651], ["O", 0.5916, 0.1288, 0.7443], ["Sc", 0.3737, 0.2489, 0.5318], ["O", 0.0589, 0.9255, 0.6711], ["O", 0.3081, 0.2817, 0.631], ["O", 0.1259, 0.5908, 0.4627], ["O", 0.3665, 0.9087, 0.5611], ["O", 0.6266, 0.9264, 0.5689], ["O", 0.7864, 0.2411, 0.879], ["O", 0.1485, 0.1404, 0.9752], ["Sc", 0.9674, 0.8233, 0.6269], ["Sc", 0.8817, 0.6445, 0.849], ["Sc", 0.8416, 0.139, 0.9241], ["O", 0.2668, 0.7357, 0.6901], ["O", 0.9919, 0.817, 0.8543], ["Sc", 0.9115, 0.4103, 0.9056], ["O", 0.5878, 0.9541, 0.6605], ["O", 0.038, 0.6751, 0.715], ["O", 0.521, 0.1502, 0.5508], ["O", 0.3386, 0.4991, 0.6675], ["Sc", 0.6587, 0.5492, 0.5999], ["O", 0.3299, 0.293, 0.4762], ["O", 0.5199, 0.4407, 0.6099], ["Sc", 0.37, 0.4127, 0.9148], ["O", 0.8134, 0.1364, 0.5336], ["O", 0.3706, 0.9672, 0.7183], ["O", 0.9803, 0.0507, 0.9046], ["O", 0.2626, 0.3852, 0.5538], ["Sc", 0.4772, 0.0047, 0.7687], ["O", 0.4522, 0.9838, 0.4813], ["O", 0.2635, 0.5229, 0.8696], ["Sc", 0.3538, 0.5964, 0.7298], ["Sc", 0.3286, 0.1163, 0.6792], ["Sc", 0.7043, 0.8627, 0.6282], ["Sc", 0.7293, 0.7925, 0.533], ["Sc", 0.6139, 0.5971, 0.7471], ["O", 0.9899, 0.5695, 0.899], ["O", 0.9518, 0.2676, 0.9506], ["O", 0.3432, 0.9791, 0.6368], ["Sc", 0.9615, 0.5055, 0.5957], ["O", 0.3388, 0.6426, 0.5835], ["O", 0.4697, 0.0347, 0.8829], ["O", 0.8081, 0.523, 0.6329], ["O", 0.8215, 0.686, 0.4909], ["O", 0.5127, 0.2704, 0.9087], ["Sc", 0.9276, 0.0161, 0.5609], ["O", 0.2204, 0.7718, 0.8777], ["O", 0.6973, 0.8925, 0.4843], ["O", 0.5109, 0.5118, 0.8871], ["Sc", 0.7223, 0.5368, 0.5007], ["Sc", 0.9823, 0.0918, 0.6596], ["Sc", 0.1269, 0.1645, 0.91], ["O", 0.4846, 0.4732, 0.7445], ["Sc", 0.1875, 0.3793, 0.8394], ["Sc", 0.0376, 0.7744, 0.5264], ["O", 0.8086, 0.7738, 0.8031]]}, "structure_after_r2scan": {"lattice_angstrom": [[11.115, 0.0, 0.0], [0.0, 11.115, 0.0], [0.0, 0.0, 31.985]], "sites_fractional": [["Ga", 0.0263, 0.003, 0.4486], ["Ga", 0.2419, 0.2193, 0.4359], ["Ga", 0.0099, 0.4912, 0.4323], ["Ga", 0.1998, 0.7269, 0.4425], ["Ga", 0.5185, 0.0156, 0.4305], ["Ga", 0.7179, 0.2517, 0.4348], ["Ga", 0.5238, 0.526, 0.4173], ["Ga", 0.7273, 0.7566, 0.4432], ["P", 0.1293, 0.3616, 0.3919], ["As", 0.3742, 0.1192, 0.3878], ["P", 0.1115, 0.8681, 0.3946], ["As", 0.3574, 0.6362, 0.3939], ["P", 0.6211, 0.371, 0.3845], ["As", 0.8797, 0.1268, 0.4013], ["P", 0.627, 0.874, 0.3908], ["As", 0.8704, 0.6261, 0.3953], ["Ga", 0.0007, 0.2441, 0.3498], ["Ga", 0.2391, 0.9912, 0.3489], ["Ga", 0.9985, 0.7444, 0.3486], ["Ga", 0.243, 0.4958, 0.3487], ["Ga", 0.4976, 0.2445, 0.3446], ["Ga", 0.7529, 0.0036, 0.3507], ["Ga", 0.5027, 0.7524, 0.3481], ["Ga", 0.7517, 0.5045, 0.3471], ["P", 0.125, 0.125, 0.3041], ["As", 0.375, 0.375, 0.3041], ["P", 0.125, 0.625, 0.3041], ["As", 0.375, 0.875, 0.3041], ["P", 0.625, 0.125, 0.3041], ["As", 0.875, 0.375, 0.3041], ["P", 0.625, 0.625, 0.3041], ["As", 0.875, 0.875, 0.3041], ["Ga", 0.0044, 0.0, 0.2606], ["Ga", 0.2456, 0.25, 0.2606], ["Ga", 0.0044, 0.5, 0.2606], ["Ga", 0.2456, 0.75, 0.2606], ["Ga", 0.5044, 0.0, 0.2606], ["Ga", 0.7456, 0.25, 0.2606], ["Ga", 0.5044, 0.5, 0.2606], ["Ga", 0.7456, 0.75, 0.2606], ["P", 0.125, 0.375, 0.2172], ["As", 0.375, 0.125, 0.2172], ["P", 0.125, 0.875, 0.2172], ["As", 0.375, 0.625, 0.2172], ["P", 0.625, 0.375, 0.2172], ["As", 0.875, 0.125, 0.2172], ["P", 0.625, 0.875, 0.2172], ["As", 0.875, 0.625, 0.2172], ["Ga", 0.0044, 0.25, 0.1738], ["Ga", 0.2456, 0.0, 0.1738], ["Ga", 0.0044, 0.75, 0.1738], ["Ga", 0.2456, 0.5, 0.1738], ["Ga", 0.5044, 0.25, 0.1738], ["Ga", 0.7456, 0.0, 0.1738], ["Ga", 0.5044, 0.75, 0.1738], ["Ga", 0.7456, 0.5, 0.1738], ["P", 0.125, 0.125, 0.1303], ["As", 0.375, 0.375, 0.1303], ["P", 0.125, 0.625, 0.1303], ["As", 0.375, 0.875, 0.1303], ["P", 0.625, 0.125, 0.1303], ["As", 0.875, 0.375, 0.1303], ["P", 0.625, 0.625, 0.1303], ["As", 0.875, 0.875, 0.1303], ["Ga", 0.0054, 0.0017, 0.0861], ["Ga", 0.2413, 0.2525, 0.0888], ["Ga", 0.999, 0.5055, 0.084], ["Ga", 0.2412, 0.7545, 0.0858], ["Ga", 0.5089, 0.9967, 0.0875], ["Ga", 0.749, 0.2486, 0.0868], ["Ga", 0.5028, 0.5067, 0.0875], ["Ga", 0.749, 0.7438, 0.0835], ["P", 0.121, 0.3708, 0.0433], ["As", 0.3775, 0.1274, 0.0475], ["P", 0.1313, 0.8878, 0.0407], ["As", 0.3704, 0.6267, 0.043], ["P", 0.6391, 0.3896, 0.0444], ["As", 0.871, 0.1211, 0.0419], ["P", 0.6205, 0.8704, 0.0416], ["As", 0.8757, 0.6247, 0.0333], ["Ga", 0.0187, 0.2295, 0.0001], ["Ga", 0.2496, 0.0279, 0.997], ["Ga", 0.9862, 0.7909, 0.9964], ["Ga", 0.2661, 0.4728, 0.0039], ["Ga", 0.4803, 0.2916, 0.0174], ["Ga", 0.7553, 0.976, 0.9984], ["Ga", 0.5053, 0.7396, 0.998], ["Ga", 0.722, 0.5097, 0.9873], ["Sc", 0.6385, 0.1319, 0.6846], ["Sc", 0.1386, 0.5907, 0.6692], ["O", 0.7463, 0.5337, 0.7246], ["O", 0.4487, 0.7767, 0.9457], ["Sc", 0.4618, 0.7478, 0.567], ["O", 0.0279, 0.2961, 0.8705], ["Sc", 0.1419, 0.6227, 0.9133], ["O", 0.1043, 0.4283, 0.6315], ["O", 0.6256, 0.3131, 0.6896], ["Sc", 0.4795, 0.0308, 0.5997], ["O", 0.3714, 0.0017, 0.9594], ["Sc", 0.8567, 0.3129, 0.5227], ["O", 0.0062, 0.3524, 0.5591], ["O", 0.5745, 0.7138, 0.6161], ["O", 0.1992, 0.8127, 0.4922], ["O", 0.6214, 0.614, 0.4501], ["Sc", 0.6296, 0.052, 0.514], ["O", 0.8088, 0.7695, 0.6617], ["O", 0.7078, 0.7146, 0.88], ["Sc", 0.6256, 0.7892, 0.8294], ["O", 0.0496, 0.35, 0.7913], ["Sc", 0.6422, 0.3685, 0.8754], ["O", 0.6123, 0.6276, 0.9739], ["O", 0.7832, 0.4603, 0.5528], ["O", 0.7322, 0.3596, 0.4784], ["Sc", 0.1413, 0.2721, 0.5931], ["Sc", 0.9128, 0.2589, 0.8196], ["Sc", 0.3977, 0.6052, 0.836], ["O", 0.0037, 0.646, 0.6329], ["Sc", 0.686, 0.1372, 0.7982], ["O", 0.7971, 0.4637, 0.8539], ["O", 0.8597, 0.0774, 0.8095], ["Sc", 0.4406, 0.3007, 0.769], ["Sc", 0.8596, 0.6055, 0.6829], ["O", 0.3489, 0.2695, 0.7125], ["Sc", 0.3515, 0.8867, 0.9029], ["O", 0.4817, 0.7143, 0.7171], ["Sc", 0.5644, 0.6656, 0.9119], ["O", 0.6112, 0.64, 0.5396], ["O", 0.8649, 0.8167, 0.5664], ["O", 0.7402, 0.4297, 0.9378], ["Sc", 0.0244, 0.5007, 0.7566], ["O", 0.0814, 0.8671, 0.5772], ["O", 0.9772, 0.4, 0.4802], ["O", 0.6034, 0.9612, 0.8058], ["O", 0.6199, 0.1318, 0.4559], ["O", 0.4862, 0.1619, 0.6484], ["Sc", 0.33, 0.4815, 0.6029], ["O", 0.8211, 0.1671, 0.6868], ["O", 0.2816, 0.6606, 0.7887], ["Sc", 0.1899, 0.3432, 0.6847], ["Sc", 0.1313, 0.734, 0.8189], ["Sc", 0.7924, 0.3436, 0.716], ["O", 0.0335, 0.5985, 0.5476], ["Sc", 0.4104, 0.8403, 0.6804], ["Sc", 0.409, 0.1938, 0.8533], ["O", 0.5559, 0.6373, 0.804], ["O", 0.1309, 0.1693, 0.6793], ["Sc", 0.1103, 0.4679, 0.517], ["Sc", 0.9079, 0.901, 0.8068], ["O", 0.2487, 0.1195, 0.5511], ["Sc", 0.2881, 0.9715, 0.5037], ["O", 0.9481, 0.4319, 0.7041], ["Sc", 0.2028, 0.9852, 0.5928], ["O", 0.3759, 0.1304, 0.7959], ["O", 0.1792, 0.4902, 0.7254], ["O", 0.2288, 0.5085, 0.9504], ["O", 0.5675, 0.2638, 0.8247], ["Sc", 0.1065, 0.8243, 0.7185], ["O", 0.2619, 0.2689, 0.8868], ["O", 0.0683, 0.8629, 0.7776], ["O", 0.9785, 0.9431, 0.5004], ["O", 0.683, 0.0657, 0.9545], ["O", 0.8491, 0.9855, 0.6203], ["O", 0.0146, 0.603, 0.8098], ["Sc", 0.0583, 0.8895, 0.9039], ["O", 0.0807, 0.7631, 0.9502], ["O", 0.8775, 0.8957, 0.9731], ["O", 0.1708, 0.0825, 0.4617], ["O", 0.1983, 0.0023, 0.8988], ["O", 0.3872, 0.3707, 0.9806], ["O", 0.3407, 0.363, 0.8139], ["O", 0.785, 0.2834, 0.7749], ["Sc", 0.4653, 0.3424, 0.6643], ["O", 0.0453, 0.11, 0.5984], ["Sc", 0.5086, 0.0972, 0.9351], ["O", 0.4595, 0.758, 0.8651], ["O", 0.579, 0.1254, 0.7446], ["Sc", 0.3649, 0.2481, 0.5335], ["O", 0.0395, 0.9218, 0.6719], ["O", 0.2915, 0.2803, 0.6312], ["O", 0.122, 0.5891, 0.4626], ["O", 0.3587, 0.9087, 0.5617], ["O", 0.6139, 0.9181, 0.5677], ["O", 0.7788, 0.2386, 0.8767], ["O", 0.1414, 0.1385, 0.9747], ["Sc", 0.9543, 0.8205, 0.6263], ["Sc", 0.8644, 0.641, 0.8505], ["Sc", 0.8317, 0.1366, 0.9232], ["O", 0.2477, 0.7347, 0.6905], ["O", 0.9761, 0.8106, 0.855], ["Sc", 0.8986, 0.4059, 0.9041], ["O", 0.5705, 0.9497, 0.6579], ["O", 0.0195, 0.6682, 0.715], ["O", 0.5105, 0.1447, 0.5514], ["O", 0.3189, 0.501, 0.6658], ["Sc", 0.6479, 0.5427, 0.5974], ["O", 0.3291, 0.2876, 0.4772], ["O", 0.5059, 0.4356, 0.6088], ["Sc", 0.3578, 0.4083, 0.9151], ["O", 0.8021, 0.1336, 0.5332], ["O", 0.3579, 0.9682, 0.719], ["O", 0.9678, 0.0492, 0.9014], ["O", 0.2496, 0.3845, 0.5539], ["Sc", 0.4631, 0.0052, 0.7694], ["O", 0.4485, 0.98, 0.4812], ["O", 0.2493, 0.5212, 0.87], ["Sc", 0.3356, 0.5942, 0.7301], ["Sc", 0.3124, 0.1147, 0.6797], ["Sc", 0.6908, 0.8575, 0.6274], ["Sc", 0.7218, 0.7903, 0.532], ["Sc", 0.5956, 0.5979, 0.7461], ["O", 0.9778, 0.5651, 0.8993], ["O", 0.9482, 0.2624, 0.9486], ["O", 0.3258, 0.9764, 0.6375], ["Sc", 0.9493, 0.5027, 0.5953], ["O", 0.3361, 0.6398, 0.5789], ["O", 0.4562, 0.0313, 0.8822], ["O", 0.7954, 0.5199, 0.6315], ["O", 0.8195, 0.6861, 0.4904], ["O", 0.5005, 0.2654, 0.9086], ["Sc", 0.9169, 0.0153, 0.5605], ["O", 0.2041, 0.7696, 0.8779], ["O", 0.6912, 0.8906, 0.4835], ["O", 0.4977, 0.5072, 0.8867], ["Sc", 0.719, 0.5366, 0.4989], ["Sc", 0.9665, 0.0882, 0.6595], ["Sc", 0.114, 0.162, 0.9098], ["O", 0.4686, 0.472, 0.7421], ["Sc", 0.1743, 0.3785, 0.8393], ["Sc", 0.0285, 0.7737, 0.5263], ["O", 0.7917, 0.7675, 0.8031]]}, "definitions": "The barrier for holes is the channel's valence edge less the insulator's, and that for electrons is the insulator's conduction edge less the channel's. By our own rule, the glass's valence edge passes over one filled level for every 20 anions, which in oxides usually puts it 0.2 to 0.7 eV under the highest, and with nitrogen can put it further. Its conduction edge passes over up to as many empty levels that are spread over fewer than ten atoms.", "run_times": ["r²SCAN and HSE06 on the channel's crystal in our DFT code (8 atoms): 49 s on 16 vCPUs (AMD EPYC).", "melt, quench and vibrations of the glass with PET-MAD, 6 runs (105 atoms): 959 to 2,937 s each on 4 vCPUs (AMD EPYC, Intel Xeon).", "r²SCAN relaxation of the glass in our DFT code, 6 runs (105 atoms): 75 to 466 s each on 16 vCPUs (AMD EPYC, Intel Xeon).", "levels of the glass in our DFT code, once with HSE06 and twice with dielectric-dependent PBE0, 6 runs (105 atoms): 253 to 497 s each on 16 vCPUs (AMD EPYC).", "melt and quench of the insulator on the channel with PET-MAD, 10 runs (230 atoms): 582 to 1,174 s each on 16 vCPUs (AMD EPYC, Intel Xeon).", "r²SCAN relaxation of the stack in our DFT code, 10 runs (230 atoms): 200 to 709 s each on 16 vCPUs (AMD EPYC, Intel Xeon)."]}